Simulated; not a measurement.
{"formula": "Ba2Ag3AuSb4", "space_group": "P-4m2", "property": "Mössbauer parameters", "of": {"nucleus": "121Sb"}, "method": {"name": "r²SCAN+rVV10", "program": "dft", "known_error": "In our tests its isomer shifts missed 16 measured ones by 0.5 mm/s on average, and its quadrupole couplings missed 83 measured ones of various elements, three of them Sb's, by 10% in the median."}, "notes": ["The parameters are for atoms at rest. Velocities are for the γ ray of 37.13 keV. The coupling is eQVzz, for the ground level's tabulated quadrupole moment Q of −543 mb (Stone, IAEA, INDC(NDS)-0833, 2021). A site's number counts its element's sites in the structure's order.", "The isomer shift is against InSb, from the density at the nucleus by a straight line that is fitted to the measured shifts of 16 sites. In our tests that line put InSb itself at +0.47 mm/s, and not at zero. How well it ranks similar crystals hasn't been tested.", "Spin–orbit coupling is left out, which can move the gradients at and beside Au and Sb. In our tests it moved some heavy elements' by next to nothing, and Bi's in Bi₂Se₃ by over half."], "structure": {"cell": {"a": 4.845, "c": 11.359}, "sites": [["Ba", "2g", 0, 0.5, 0.2411], ["Ag", "1a", 0, 0, 0], ["Ag", "2g", 0, 0.5, 0.6318], ["Au", "1b", 0.5, 0.5, 0], ["Sb", "1c", 0.5, 0.5, 0.5], ["Sb", "1d", 0, 0, 0.5], ["Sb", "2g", 0, 0.5, 0.8713]], "relaxed_in": "r²SCAN+rVV10", "starting_structure": "a calculated one from the Alexandria database"}, "values": {"sites": {"Sb1": {"isomer_shift_mm_per_s": -1.69, "quadrupole_coupling_mm_per_s": 12.61, "Vzz_1e21_V_per_m2": -28.8, "asymmetry": 0, "Vzz_axis": "along c"}, "Sb2": {"isomer_shift_mm_per_s": -1.7, "quadrupole_coupling_mm_per_s": 12.94, "Vzz_1e21_V_per_m2": -29.5, "asymmetry": 0, "Vzz_axis": "along c"}, "Sb3": {"isomer_shift_mm_per_s": 0.92, "quadrupole_coupling_mm_per_s": 3.38, "Vzz_1e21_V_per_m2": -7.72, "asymmetry": 0.77, "Vzz_axis": "at right angles to c"}}, "mean_isomer_shift_mm_per_s": -0.39}, "ground_state": {"method": "r²SCAN+rVV10", "program": "dft", "energy_above_hull_meV_per_atom": 24, "magnetic_order": "none"}, "notes_on_the_results": {"notes": ["By Löwdin's projections, Sb1's valence shell holds 1.75 s and 3.60 p electrons, of which the p orbital along the axis of Vzz holds 1.40 electrons, and the two across it 1.10 each on average; Sb2's valence shell holds 1.75 s and 3.59 p electrons, of which the p orbital along the axis of Vzz holds 1.40 electrons, and the two across it 1.10 each on average; Sb3's valence shell holds 1.62 s and 3.90 p electrons, of which the p orbital along the axis of Vzz holds 1.34 electrons, and the two across it 1.28 each on average. These counts move charge from anions to cations, so they compare only between sites with like neighbours, and to about 0.03 electron. In our tests such counts followed large changes of a gradient, but not always those of about 10%. In a few test crystals an s electron was worth about −19 mm/s of shift, and a p electron +1."]}, "run_times": {"this_property": ["r²SCAN+rVV10 single point with electric field gradients, 2 runs (10 atoms): 23 s (726 k-points) and 31 s (1,440 k-points) on 16 vCPUs (AMD EPYC).", "r²SCAN+rVV10 single point (10 atoms, 300 k-points): 54 s on 4 vCPUs (AMD EPYC).", "Together these used 18 vCPU-minutes."]}}